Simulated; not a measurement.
{"title": "Ligand exchange on a hydrogen-ended face, on Si(100)-(2×1), with one H on each dimer atom: Ge₂H₆ binds at Si–H and loses GeH₃ as GeH₄", "sort": "ligand exchange on a hydrogen-ended face", "process": "Steps of this sort occur in a precursor's half-cycle of atomic layer deposition. These molecules and this surface are one of many combinations that were calculated for comparison, and need not be a working process.", "equation": "Si–H* + Ge₂H₆ → Si–GeH₃* + GeH₄", "notation": "A star marks what is bound to the surface. GeH₃ is germyl.", "surface": "Si(100)-(2×1), with one H on each dimer atom", "molecules": ["Ge₂H₆, digermane", "GeH₄, germane"], "series": [{"series": "on several surfaces: Ge₂H₆ binds at X–H and loses GeH₃ as GeH₄", "what_changes": "the surface", "here": "Si(100)-(2×1), with one H on each dimer atom"}], "method": {"slab": "The slab was cut from the bulk crystal, with 7 atomic layers and an H-capped back. The lowest 2 layers and their H are held. The cell has r²SCAN+rVV10's own lattice constants. This is the flat monohydride, whereas a wafer that was last cleaned in HF is rougher and richer in H. For this record DFT relaxed all but the 32 held atoms of the slab's 80 (Si₅₆H₂₄), in a periodic cell of 10.87 by 10.87 Å at 90° (1.18 nm²) that is 27.5 Å high. Any DFT that went into making the slab beforehand, as for its lattice constants, was done in our DFT code, another plane-wave PAW code.", "dft": "Plane-wave PAW DFT in VASP 6.6.1, with a cutoff of 500 eV, a 2×2 mesh of k-points shifted from Γ by 0.5 and 0.5 of a step, Gaussian smearing of 0.01 eV and a dipole correction. Each gas is one molecule in a box, at the same cutoff. The PAW datasets are VASP's Ge_d, H_GW and Si, whose projectors are applied in real space on slabs. Structures were converged on r²SCAN+rVV10's own forces, to 0.03 eV/Å unless a doubt says otherwise, by our optimiser, in which a learned potential only chooses the next point. Each energy is then a single point from a fresh start, with its total moment held at a whole number. Where a closed shell on a slab had orbitals that polarise easily, or a narrow gap, a start with opposed moments was tried too, and a triplet if that won, if the gap was narrow or, in r²SCAN+rVV10, if one atom had filled and empty levels close together. A molecule with a small gap was tried at other total moments. Other methods began from r²SCAN+rVV10's moments, and on a slab kept an open shell's total. The lowest state is given, and that search can miss a lower one. The values in HSE06-D3(BJ), rev-vdW-DF2 and RPBE are such single points on r²SCAN+rVV10's structures, and not those methods' own minima or saddles. RPBE has no dispersion term, so can put a state that dispersion binds, as it does a large adsorbed molecule, far too high. Short launches in RPBE start each run, seed its spins, and print the charges of r²SCAN+rVV10's orbitals, which they then hold still. Their energies and forces, of which VASP can warn, aren't used.", "search": "Paths were searched with the potential PET-MAD (PET-MAD-S 1.6, learned from r²SCAN without spin), with D3(BJ) added. From 1 choice of reacting atoms it relaxed 224 poses with the bonds half made, tried to climb from 44 of them to saddles, and drove the bonds from 20 other starts, and found 7 paths, repeats included. A second learned potential made 153 further searches for saddles and relaxed 200 poses of the adsorbed gas. The path that is given began as the second potential's proposal. 5 of the lowest paths were then tried in DFT. The record gives one that runs downhill from the gas if there is one, and otherwise the lowest, preferring those without side reactions. Each saddle has a negative curvature in DFT, and was followed down on both sides. A lower path, or another reaction altogether, may exist. Any barrier between the gas and the path's start wasn't searched for in DFT.", "clusters": "A value “on a cluster” is the slab's in HSE06-D3(BJ), plus the named method's less HSE06-D3(BJ)'s on H16Ge2Si4, which is cut from each structure around the reacting atoms, with H on its 8 cut bonds. A gas is its own cluster. Those runs are PySCF's, all-electron and scalar-relativistic (X2C), with density fitting and no counterpoise correction. The functionals are in x2c-TZVPPall with added diffuse functions, and the VV10 and rVV10 terms are evaluated on densities that were converged without them. CCSD(T) is on restricted Hartree–Fock orbitals in x2c-TZVPPall, with a frozen core, and without the empty natural orbitals that MP2 and HSE06 hardly fill. MP2 adds those orbitals and the step to x2c-QZVPPall with diffuse functions, without extrapolating. Whatever the cluster leaves out, such as most of a molecule's binding by dispersion, stays the hybrid's. As a test of the cut, the change from r²SCAN+rVV10 to HSE06-D3(BJ) in the barrier differs by 0.03 eV between cluster and slab, or 1% of that value. In six other cases, ωB97M-V's values on a cluster lay a mean 0.07 eV (6%) from its values on the whole slab in our DFT code, mostly binding more, and 0.19 eV (25%) for one adsorption.", "zero_point_terms": "They are harmonic, from the vibrations of 14 atoms at and around the reacting bonds, with all the others held. Each is for r²SCAN+rVV10's own states, and needn't suit a method whose value is between others. DFT's are from central differences of 0.03 Å, which soften the turning of an X–H, so that a free H₂'s or HF's reads up to about 200i cm⁻¹. "}, "known_errors": ["This sort of step hasn't been checked against measurements. Where 17 of our saddles' energies from the gas were set against experiments, mostly for small molecules on silicon and metals, r²SCAN+rVV10 was off by 0.38 eV on average (70% of their mean size), and too low in 16. On the same structures the error was 0.30 eV (55%) in rev-vdW-DF2, 0.28 eV (51%) in RPBE. These checks, and any counts of repeated searches, are from calculations in our DFT code, another code. On our DFT code's structures for 81 cases, VASP's barriers and energies differed from that code's by a mean 0.016 eV in r²SCAN+rVV10 (1.4% of their mean size), by 0.009 eV or less in HSE06-D3(BJ) and RPBE (under 1%), and by 0.031 eV in rev-vdW-DF2 (3%). In the 38 quickest of 64 cases that were repeated whole, r²SCAN+rVV10's values differed by a median 0.013 eV (1%). But three of those searches ended with another path or site, and had values up to fourfold, or 1.5 eV, apart.", "In 97 random steps of this kind, searched with one potential, a second search with twice the tries found a path more than 0.1 eV lower, or one with no barrier, in 16, where barriers averaged 0.9 eV. Three slower ones hadn't ended, and neither search can find a mechanism that wasn't among its routes.", "In our DFT code, a finer k-mesh moved barriers and reaction energies by under 0.01 eV on average (under 1%), and by 0.17 eV at most.", "Energies are electronic ones, extrapolated to no smearing, with no zero-point, thermal or entropy terms and no spin–orbit coupling. They hold for this slab and coverage, and the slab's size wasn't varied for this case."], "reacting_bonds": {"site_and_mechanism": "at a SiH bonded to three Si, with that group's own hydrogen", "bonds_to_form": ["H79–Ge85", "Ge81–Si55"], "bonds_to_break": ["Si55–H79", "Ge81–Ge85"]}, "outcome": "One saddle was found on the path.", "values": [{"quantity": "barrier", "definition": "The energy of the saddle less that of the path's start.", "eV": {"r²SCAN+rVV10": 2.4, "CCSD(T) on a cluster": 2.78, "HSE06-D3(BJ)": 2.46, "rev-vdW-DF2": 2.2, "RPBE": 2.24, "ωB97M-V on a cluster": 2.76}, "agreement": "The slab's 3 methods with dispersion span 0.26 eV, or 11% of r²SCAN+rVV10's value.", "zero_point_term_to_add_eV": {"r²SCAN+rVV10": -0.1}}, {"quantity": "saddle's energy from the gas", "definition": "The energy of the saddle less that of the reactants apart. It's negative where the saddle lies below the gas's level.", "eV": {"r²SCAN+rVV10": 2.04, "CCSD(T) on a cluster": 2.28, "HSE06-D3(BJ)": 1.92, "rev-vdW-DF2": 1.83, "RPBE": 2.62, "ωB97M-V on a cluster": 2.25}, "agreement": "The slab's 3 methods with dispersion agree on the sign, and span 0.21 eV, or 10% of r²SCAN+rVV10's value. RPBE, without dispersion, has the same sign as r²SCAN+rVV10.", "zero_point_term_to_add_eV": {"r²SCAN+rVV10": -0.07}}, {"quantity": "reverse barrier"}, {"quantity": "largest rise", "definition": "Each method's own largest rise from one state to a later one, between the reactants and the products, among the states that it calculated. In r²SCAN+rVV10 it's from the path's start to the saddle.", "eV": {"r²SCAN+rVV10": 2.4, "CCSD(T) on a cluster": 2.78, "HSE06-D3(BJ)": 2.46, "rev-vdW-DF2": 2.2, "RPBE": 2.62, "ωB97M-V on a cluster": 2.76}, "agreement": "The slab's 3 methods with dispersion span 0.26 eV, or 11% of r²SCAN+rVV10's value.", "zero_point_term_to_add_eV": {"r²SCAN+rVV10": -0.1}}, {"quantity": "adsorption energy", "definition": "The energy of the path's start less that of the reactants apart. It's negative where the gas binds, before it reacts. Only places near the reacting sites were searched.", "eV": {"r²SCAN+rVV10": -0.36, "CCSD(T) on a cluster": -0.49, "HSE06-D3(BJ)": -0.54, "rev-vdW-DF2": -0.37, "RPBE": 0.38, "ωB97M-V on a cluster": -0.51}, "agreement": "The slab's 3 methods with dispersion agree on the sign, and span 0.18 eV, or 50% of r²SCAN+rVV10's value. RPBE, without dispersion, has the opposite sign to r²SCAN+rVV10.", "zero_point_term_to_add_eV": {"r²SCAN+rVV10": 0.03}}, {"quantity": "reaction energy"}, {"quantity": "reaction energy to the lowest product found"}, {"quantity": "reaction energy before anything leaves"}, {"quantity": "desorption energy of what leaves", "definition": "The energy of the products apart less that of the path's end. It includes the surface's relaxation afterwards, and no barrier to it was searched for.", "eV": {"r²SCAN+rVV10": 0.18, "CCSD(T) on a cluster": 0.22, "HSE06-D3(BJ)": 0.25, "rev-vdW-DF2": 0.17, "RPBE": -0.14, "ωB97M-V on a cluster": 0.23}, "agreement": "The slab's 3 methods with dispersion agree on the sign, and span 0.08 eV, or 44% of r²SCAN+rVV10's value. RPBE, without dispersion, has the opposite sign to r²SCAN+rVV10.", "zero_point_term_to_add_eV": {"r²SCAN+rVV10": -0.03}}], "rate_constants": {"about": "log₁₀ of rates in s⁻¹ over one saddle at one site, by harmonic transition-state theory. Each takes its method's energies, and r²SCAN+rVV10's quantum vibrations of the atoms that the zero-point terms cover, with those under 50 cm⁻¹ raised to that. The spread is that of the methods with dispersion. It isn't the whole error, since tunnelling, other paths, anharmonic motion and the other atoms' entropy are left out. None is given where a barrier is too low for the theory, or from a molecule that the method binds by under 3kT. They haven't been checked against measurements, and aren't rates of growth or etching.", "tables": [{"of": "From the gas over the saddle. It's for a free site and an ideal gas at 1 Torr, and holds while adsorbed molecules mostly desorb again. None is given where they would mostly fill the site.", "rates": [{"celsius": 100, "log10_per_second": {"r²SCAN+rVV10": -25.4, "CCSD(T) on a cluster": -28.6, "HSE06-D3(BJ)": -23.7, "rev-vdW-DF2": -22.6, "RPBE": -33.2, "ωB97M-V on a cluster": -28.2}, "spread_in_decades": 6.0}, {"celsius": 200, "log10_per_second": {"r²SCAN+rVV10": -19.6, "CCSD(T) on a cluster": -22.2, "HSE06-D3(BJ)": -18.3, "rev-vdW-DF2": -17.4, "RPBE": -25.8, "ωB97M-V on a cluster": -21.8}, "spread_in_decades": 4.8}, {"celsius": 300, "log10_per_second": {"r²SCAN+rVV10": -15.8, "CCSD(T) on a cluster": -17.9, "HSE06-D3(BJ)": -14.7, "rev-vdW-DF2": -14.0, "RPBE": -20.9, "ωB97M-V on a cluster": -17.7}, "spread_in_decades": 3.9}, {"celsius": 400, "log10_per_second": {"r²SCAN+rVV10": -13.1, "CCSD(T) on a cluster": -14.9, "HSE06-D3(BJ)": -12.2, "rev-vdW-DF2": -11.6, "RPBE": -17.5, "ωB97M-V on a cluster": -14.7}, "spread_in_decades": 3.3}]}, {"of": "From the path's start over the saddle. The molecule can desorb instead, so this doesn't rank gases by how readily they react.", "rates": [{"celsius": 100, "log10_per_second": {"r²SCAN+rVV10": -18.3, "CCSD(T) on a cluster": -23.4, "HSE06-D3(BJ)": -19.1, "rev-vdW-DF2": -15.6, "RPBE": null, "ωB97M-V on a cluster": -23.2}, "spread_in_decades": 7.8}, {"celsius": 200, "log10_per_second": {"r²SCAN+rVV10": -11.7, "CCSD(T) on a cluster": -15.7, "HSE06-D3(BJ)": -12.3, "rev-vdW-DF2": -9.6, "RPBE": null, "ωB97M-V on a cluster": -15.5}, "spread_in_decades": 6.1}, {"celsius": 300, "log10_per_second": {"r²SCAN+rVV10": -7.4, "CCSD(T) on a cluster": -10.7, "HSE06-D3(BJ)": -7.9, "rev-vdW-DF2": -5.6, "RPBE": null, "ωB97M-V on a cluster": -10.6}, "spread_in_decades": 5.1}, {"celsius": 400, "log10_per_second": {"r²SCAN+rVV10": -4.4, "CCSD(T) on a cluster": -7.2, "HSE06-D3(BJ)": -4.8, "rev-vdW-DF2": -2.9, "RPBE": null, "ωB97M-V on a cluster": -7.1}, "spread_in_decades": 4.3}]}, {"of": "Backwards from the path's end over the saddle. The molecule can desorb instead, so this doesn't rank gases by how readily they react.", "rates": [{"celsius": 100, "log10_per_second": {"r²SCAN+rVV10": -1.8, "CCSD(T) on a cluster": -5.5, "HSE06-D3(BJ)": -2.2, "rev-vdW-DF2": -1.5, "RPBE": null, "ωB97M-V on a cluster": -6.1}, "spread_in_decades": 4.6}, {"celsius": 200, "log10_per_second": {"r²SCAN+rVV10": 1.0, "CCSD(T) on a cluster": -2.0, "HSE06-D3(BJ)": 0.7, "RPBE": null, "ωB97M-V on a cluster": -2.4}, "spread_in_decades": 3.6}, {"celsius": 300, "log10_per_second": {"r²SCAN+rVV10": null, "CCSD(T) on a cluster": 0.4, "HSE06-D3(BJ)": 2.5, "rev-vdW-DF2": null, "RPBE": null, "ωB97M-V on a cluster": 0.0}}, {"celsius": 400, "log10_per_second": {"r²SCAN+rVV10": null, "CCSD(T) on a cluster": 2.0, "HSE06-D3(BJ)": 3.8, "rev-vdW-DF2": null, "RPBE": null, "ωB97M-V on a cluster": 1.7}}]}]}, "notes": ["HSE06-D3(BJ)'s exact exchange is on VASP's coarser grid (PRECFOCK = Fast). "], "states": {"about": "All of these are r²SCAN+rVV10's, unless a key names another method. An atom's number is its place in the cell, and a bonded neighbour is any atom within about 1.3 times the sum of the covalent radii, which at a saddle can be a mere contact. Energies count from the surface before the step, with any arriving gas far away. An imaginary wavenumber is from DFT's curvature along a direction that the optimiser's model gave, so its size is roughly a lower limit. Stiff vibrations are the harmonic ones above 1300 cm⁻¹, of the atoms around the reacting bonds alone. A slab's gap and edges are those of the whole thin slab at its k-points, surface states and underside included, so they aren't the material's own. Those points omit Γ, so they can overstate even the slab's gap, and serve only to compare states. Where a molecule has no bound empty level, its LUMO is a state of its box. The dipole is the whole cell's, and is positive where its positive end is on top. Bader's charges are left out where their basins were doubtful, and on a slab with covalent bonds between like atoms, where their signs can mislead. Hirshfeld's are on another scale, and are usually several times smaller. ", "in_order": [{"state": "the surface before the step", "is": "a minimum", "lengths_Å": {"Si55–H79": 1.49}, "stiff_vibrations_per_cm": [2153, 2159], "bonded_neighbours_Å": {"Si55": "H79 1.49, Si47 2.35, Si42 2.35, Si54 2.41", "H79": "Si55 1.49"}, "hirshfeld_charges_e": {"Si55": 0.07, "H79": -0.07}, "gap_eV": {"r²SCAN+rVV10": 1.69, "HSE06-D3(BJ)": 2.12}, "band_edges_from_the_vacuum_eV": {"r²SCAN+rVV10": {"highest_filled": -5.26, "lowest_empty": -3.56}, "HSE06-D3(BJ)": {"highest_filled": -5.5, "lowest_empty": -3.38}}, "dipole_e_Å": 0.04}, {"state": "the arriving gas", "is": "a molecule of Ge₂H₆", "lengths_Å": {"Ge81–Ge85": 2.4}, "stiff_vibrations_per_cm": [2129, 2133, 2143, 2144, 2154, 2155], "bonded_neighbours_Å": {"Ge81": "H84 1.53, H83 1.53, H82 1.53, Ge85 2.40", "Ge85": "H88 1.53, H86 1.53, H87 1.53, Ge81 2.40"}, "hirshfeld_charges_e": {"Ge81": 0.19, "Ge85": 0.19}, "homo_lumo_gap_eV": {"r²SCAN+rVV10": 6.93, "HSE06-D3(BJ)": 7.18}}, {"state": "the path's start", "is": "a minimum", "energy_eV": -0.36, "lengths_Å": {"H79–Ge85": 2.89, "Ge81–Si55": 4.06, "Si55–H79": 1.49, "Ge81–Ge85": 2.41}, "stiff_vibrations_per_cm": [2102, 2110, 2125, 2132, 2135, 2140, 2153, 2169], "bonded_neighbours_Å": {"Si55": "H79 1.49, Si47 2.35, Si42 2.35, Si54 2.40", "H79": "Si55 1.49", "Ge81": "H82 1.53, H84 1.53, H83 1.53, Ge85 2.41", "Ge85": "H88 1.53, H87 1.53, H86 1.53, Ge81 2.41"}, "hirshfeld_charges_e": {"Si55": 0.07, "H79": -0.07, "Ge81": 0.18, "Ge85": 0.18}, "gap_eV": {"r²SCAN+rVV10": 1.69, "HSE06-D3(BJ)": 2.12}, "dipole_e_Å": 0.05}, {"state": "the saddle", "is": "a saddle", "energy_eV": 2.04, "lengths_Å": {"H79–Ge85": 1.72, "Ge81–Si55": 2.97, "Si55–H79": 1.78, "Ge81–Ge85": 2.86}, "angles_deg": {"Si55–H79–Ge85": 175, "Ge81–Ge85–H79": 57, "H79–Si55–Ge81": 54, "Ge85–Ge81–Si55": 74}, "imaginary_wavenumber_per_cm": 418, "stiff_vibrations_per_cm": [1321, 1805, 1928, 1976, 2056, 2128, 2146, 2158], "bonded_neighbours_Å": {"Si55": "H79 1.78, Si47 2.36, Si42 2.37, Si54 2.43, Ge81 2.97", "H79": "Ge85 1.72, Si55 1.78", "Ge81": "H82 1.56, H84 1.57, H83 1.59, Ge85 2.86, Si55 2.97", "Ge85": "H88 1.52, H87 1.53, H86 1.54, H79 1.72, Ge81 2.86"}, "hirshfeld_charges_e": {"Si55": 0.08, "H79": -0.08, "Ge81": 0.15, "Ge85": 0.24}, "gap_eV": {"r²SCAN+rVV10": 1.64, "HSE06-D3(BJ)": 2.08}, "dipole_e_Å": 0.1}, {"state": "the path's end", "is": "a minimum", "lengths_Å": {"H79–Ge85": 1.53, "Ge81–Si55": 2.85, "Si55–H79": 3.38, "Ge81–Ge85": 3.99}, "stiff_vibrations_per_cm": [1501, 1880, 1895, 2144, 2156, 2167, 2170, 2176], "bonded_neighbours_Å": {"Si55": "H83 1.64, Si42 2.35, Si47 2.36, Si54 2.40, Ge81 2.85", "H79": "Ge85 1.53", "Ge81": "H84 1.59, H82 1.59, H83 1.71, Si55 2.85", "Ge85": "H88 1.52, H87 1.52, H86 1.52, H79 1.53"}, "hirshfeld_charges_e": {"Si55": 0.09, "H79": -0.07, "Ge81": 0.11, "Ge85": 0.24}, "gap_eV": {"r²SCAN+rVV10": 1.7, "HSE06-D3(BJ)": 2.12}, "dipole_e_Å": -0.05, "other_bonds_since_the_reactants": "Si55–H83 formed"}, {"state": "the surface after the step", "is": "a minimum", "lengths_Å": {"Ge81–Si55": 2.83}, "stiff_vibrations_per_cm": [1503, 1883, 1897, 2162], "bonded_neighbours_Å": {"Si55": "H83 1.65, Si42 2.35, Si47 2.36, Si54 2.40, Ge81 2.83", "Ge81": "H84 1.59, H82 1.59, H83 1.70, Si55 2.83"}, "hirshfeld_charges_e": {"Si55": 0.09, "Ge81": 0.1}, "gap_eV": {"r²SCAN+rVV10": 1.7, "HSE06-D3(BJ)": 2.12}, "band_edges_from_the_vacuum_eV": {"r²SCAN+rVV10": {"highest_filled": -5.44, "lowest_empty": -3.74}, "HSE06-D3(BJ)": {"highest_filled": -5.68, "lowest_empty": -3.56}}, "dipole_e_Å": -0.08, "other_bonds_since_the_reactants": "Si55–H83 formed"}, {"state": "the leaving gas", "is": "a molecule of GeH₄", "lengths_Å": {"H79–Ge85": 1.52}, "stiff_vibrations_per_cm": [2157, 2172, 2173, 2174], "bonded_neighbours_Å": {"H79": "Ge85 1.52", "Ge85": "H87 1.52, H79 1.52, H86 1.52, H88 1.52"}, "hirshfeld_charges_e": {"H79": -0.06, "Ge85": 0.25}, "homo_lumo_gap_eV": {"r²SCAN+rVV10": 8.42, "HSE06-D3(BJ)": 8.66}}]}, "structures": {"about": "Positions in Å of the reacting groups and the atoms that hold them, with the vacuum along +z. The slab is periodic in its plane, so two bonded atoms may be printed a cell apart. The minima and saddles are r²SCAN+rVV10's.", "the path's start": "Si42 6.87 9.43 13.73; Si47 9.59 12.15 13.73; Si54 10.39 8.64 14.92; Si55 8.69 10.33 14.92; H79 8.36 10.66 16.34; Ge81 5.99 11.40 17.76; H82 6.51 10.15 18.47; H83 5.58 11.01 16.34; H84 4.74 11.89 18.50; Ge85 7.68 13.12 17.70; H86 8.03 13.46 16.25; H87 8.95 12.65 18.40; H88 7.18 14.39 18.38", "the saddle": "Si42 6.88 9.43 13.72; Si47 9.59 12.16 13.71; Si54 10.35 8.65 14.93; Si55 8.66 10.39 14.95; H79 9.25 10.84 16.57; Ge81 6.96 11.05 17.30; H82 7.41 9.59 17.01; H83 7.45 11.71 15.93; H84 5.40 10.99 17.21; Ge85 9.67 11.36 18.15; H86 11.14 11.14 17.74; H87 9.42 10.40 19.31; H88 9.54 12.82 18.54", "the path's end": "Si42 6.85 9.43 13.72; Si47 9.60 12.16 13.70; Si54 10.38 8.65 14.95; Si55 8.67 10.35 14.90; H79 10.91 10.70 17.40; Ge81 7.50 10.60 17.48; H82 7.75 9.11 17.01; H83 8.63 11.15 16.33; H84 6.29 10.81 16.49; Ge85 11.23 10.89 18.88; H86 12.73 10.70 19.08; H87 10.46 9.85 19.69; H88 10.82 12.29 19.30"}, "run_times": ["search for the step's paths with the learned potential PET-MAD and D3(BJ) (88 atoms): 4,124 s on 16 vCPUs (AMD EPYC).", "first guesses at the step's saddles with the learned potential PET-MAD and D3(BJ) (88 atoms): 241 s on 16 vCPUs (AMD EPYC).", "searches for saddles and their ends with a learned potential, and not DFT, 3 runs (88 atoms): 21 to 107 s each on one shared H100.", "relaxations with a learned potential, and not DFT, 2 runs (83 to 88 atoms): 14 to 16 s each on one shared H100.", "checks of the proposed structures with the learned potential PET-MAD and D3(BJ), 2 runs (88 atoms): 24 to 69 s each on 8 vCPUs (AMD EPYC, Intel Xeon).", "search for the lowest product with the learned potential PET-MAD and D3(BJ) (88 atoms): 141 s on 16 vCPUs (Intel Xeon).", "single points of a molecule or a capped cluster in HSE06-D3(BJ), ωB97M-V, r²SCAN+rVV10, in a triple-zeta basis, in PySCF, 7 runs (5 to 22 atoms): 15 to 224 s each on 8 vCPUs (AMD EPYC, Intel Xeon).", "CCSD(T) of a molecule or a capped cluster in a triple-zeta basis, with MP2 in a quadruple-zeta one, in PySCF, 4 runs (5 to 17 atoms): 11 to 253 s each on 8 vCPUs (AMD EPYC, Intel Xeon).", "CCSD(T) of a molecule or a capped cluster in a triple-zeta basis, with MP2 in a quadruple-zeta one, in PySCF, 3 runs (22 atoms): 582 to 638 s each on 16 vCPUs (Intel Xeon)."]}